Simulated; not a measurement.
{"material": "amorphous TiZrO₄ on 4H-SiC", "family": "amorphous insulators on GaN and silicon carbide", "design": {"channel": "4H-SiC", "host": "Zr", "guest": "Ti", "share": 0.5, "nitrogen": 0}, "what": "one periodic stack of amorphous TiZrO₄ and 4H-SiC(0001), with two interfaces", "formula": "Ti16Zr16C120H24O76Si120", "method": "Quenched from the melt with the learned potential PET-MAD, and partly relaxed in r²SCAN with the channel's inner planes held. The barriers use this stack's line-up, HSE06 edges for the channel, and dielectric-dependent PBE0 edges for the vibrating glass. The channel is two mirrored halves, whose backs are capped with hydrogen and face each other across a gap.", "check_against_measurements": {"summary": "Barriers for holes were compared with 18 photoemission values from three groups, mostly of simple oxides on GaN. A change of insulator within one group's values was 0.63 eV off, against 1.03 eV for predicting no change, but among the metal oxides alone it was hardly better than predicting no change. Barriers for electrons failed the same check (1.6 eV off, no better than no change), and oxynitrides, the interface's own dipole and the other properties are unchecked.", "properties": {"barrier for holes": {"bar": "missed, with an error in a change of 0.63 eV, where 0.5 was allowed and predicting no change gives 1.03", "least_change_taken_as_resolved": "0.65 eV"}}, "failed": {"barrier for electrons": "an error in a change of 1.63 eV, against a bar of 0.50 and 1.60 for predicting no change"}}, "caveats": ["The hybrid's gaps of these glasses can miss those of real films by about 2 eV either way. Silica's is 9.9 eV against a measured 8.9 (Afanas'ev and Stesmans, 2000), and MgO's barriers on GaN are 2.3 eV for holes and 0.1 for electrons, against a measured 1.2 and 2.8 (Supardan and colleagues, 2019)."], "caution": "Some of these results are doubtful; see the notes after them.", "quench_ps": 13.8, "barriers_ev": {"electrons": -0.22, "holes": 2.119}, "r2scan_gap_at_one_k_point_ev": 1.455, "largest_force_left_ev_angstrom": 0.258, "structure_from_learned_potential": {"lattice_angstrom": [[9.228, 5.328, 0.0], [-9.228, 5.328, 0.0], [0.0, 0.0, 44.461]], "sites_fractional": [["Si", 0.9958, 0.5005, 0.616], ["Si", 0.1706, 0.8363, 0.6165], ["Si", 0.9968, 0.9982, 0.6169], ["Si", 0.1644, 0.3366, 0.6167], ["Si", 0.3319, 0.668, 0.6161], ["Si", 0.3349, 0.1719, 0.6165], ["Si", 0.4998, 0.505, 0.6173], ["Si", 0.67, 0.8358, 0.616], ["Si", 0.5011, 0.0054, 0.6165], ["Si", 0.6668, 0.3328, 0.6156], ["Si", 0.8316, 0.6633, 0.6179], ["Si", 0.8315, 0.1668, 0.6156], ["C", 0.1654, 0.667, 0.6023], ["C", 0.3346, 0.0042, 0.6022], ["C", 0.1647, 0.1677, 0.6036], ["C", 0.3324, 0.5017, 0.6022], ["C", 0.5005, 0.8357, 0.6031], ["C", 0.5009, 0.3378, 0.6026], ["C", 0.6682, 0.6684, 0.6025], ["C", 0.8337, 0.0013, 0.6017], ["C", 0.6657, 0.1668, 0.6014], ["C", 0.8319, 0.5004, 0.6017], ["C", 1.0, 0.8321, 0.6035], ["C", 0.9979, 0.3345, 0.6021], ["Si", 0.1663, 0.6665, 0.5598], ["Si", 0.3337, 0.0009, 0.5599], ["Si", 0.1661, 0.1668, 0.5604], ["Si", 0.3332, 0.5003, 0.5599], ["Si", 0.5001, 0.8338, 0.5601], ["Si", 0.5002, 0.3344, 0.56], ["Si", 0.6671, 0.6667, 0.5601], ["Si", 0.8334, 0.0, 0.5596], ["Si", 0.6662, 0.1665, 0.5595], ["Si", 0.833, 0.5003, 0.5597], ["Si", 0.9997, 0.8328, 0.5604], ["Si", 0.9996, 0.3336, 0.5598], ["C", 0.1667, 0.5, 0.5457], ["C", 0.3333, 0.8333, 0.5457], ["C", 0.1667, 1.0, 0.5457], ["C", 0.3333, 0.3333, 0.5457], ["C", 0.5, 0.6667, 0.5457], ["C", 0.5, 0.1667, 0.5457], ["C", 0.6667, 0.5, 0.5457], ["C", 0.8333, 0.8333, 0.5457], ["C", 0.6667, 1.0, 0.5457], ["C", 0.8333, 0.3333, 0.5457], ["C", 0.0, 0.6667, 0.5457], ["C", 0.0, 0.1667, 0.5457], ["Si", 0.1667, 0.5, 0.5031], ["Si", 0.3333, 0.8333, 0.5031], ["Si", 0.1667, 1.0, 0.5031], ["Si", 0.3333, 0.3333, 0.5031], ["Si", 0.5, 0.6667, 0.5031], ["Si", 0.5, 0.1667, 0.5031], ["Si", 0.6667, 0.5, 0.5031], ["Si", 0.8333, 0.8333, 0.5031], ["Si", 0.6667, 1.0, 0.5031], ["Si", 0.8333, 0.3333, 0.5031], ["Si", 0.0, 0.6667, 0.5031], ["Si", 0.0, 0.1667, 0.5031], ["C", 0.1667, 0.6667, 0.4889], ["C", 0.3333, 0.0, 0.4889], ["C", 0.1667, 0.1667, 0.4889], ["C", 0.3333, 0.5, 0.4889], ["C", 0.5, 0.8333, 0.4889], ["C", 0.5, 0.3333, 0.4889], ["C", 0.6667, 0.6667, 0.4889], ["C", 0.8333, 0.0, 0.4889], ["C", 0.6667, 0.1667, 0.4889], ["C", 0.8333, 0.5, 0.4889], ["C", 0.0, 0.8333, 0.4889], ["C", 0.0, 0.3333, 0.4889], ["Si", 0.1667, 0.6667, 0.4465], ["Si", 0.3333, 0.0, 0.4465], ["Si", 0.1667, 0.1667, 0.4465], ["Si", 0.3333, 0.5, 0.4465], ["Si", 0.5, 0.8333, 0.4465], ["Si", 0.5, 0.3333, 0.4465], ["Si", 0.6667, 0.6667, 0.4465], ["Si", 0.8333, 0.0, 0.4465], ["Si", 0.6667, 0.1667, 0.4465], ["Si", 0.8333, 0.5, 0.4465], ["Si", 0.0, 0.8333, 0.4465], ["Si", 0.0, 0.3333, 0.4465], ["C", 1.0, 0.5, 0.4324], ["C", 0.1667, 0.8333, 0.4324], ["C", 0.0, 0.0, 0.4324], ["C", 0.1667, 0.3333, 0.4324], ["C", 0.3333, 0.6667, 0.4324], ["C", 0.3333, 0.1667, 0.4324], ["C", 0.5, 0.5, 0.4324], ["C", 0.6667, 0.8333, 0.4324], ["C", 0.5, 1.0, 0.4324], ["C", 0.6667, 0.3333, 0.4324], ["C", 0.8333, 0.6667, 0.4324], ["C", 0.8333, 0.1667, 0.4324], ["Si", 1.0, 0.5, 0.3898], ["Si", 0.1667, 0.8333, 0.3898], ["Si", 0.0, 0.0, 0.3898], ["Si", 0.1667, 0.3333, 0.3898], ["Si", 0.3333, 0.6667, 0.3898], ["Si", 0.3333, 0.1667, 0.3898], ["Si", 0.5, 0.5, 0.3898], ["Si", 0.6667, 0.8333, 0.3898], ["Si", 0.5, 1.0, 0.3898], ["Si", 0.6667, 0.3333, 0.3898], ["Si", 0.8333, 0.6667, 0.3898], ["Si", 0.8333, 0.1667, 0.3898], ["C", 0.1667, 0.6667, 0.3757], ["C", 0.3333, 0.0, 0.3757], ["C", 0.1667, 0.1667, 0.3757], ["C", 0.3333, 0.5, 0.3757], ["C", 0.5, 0.8333, 0.3757], ["C", 0.5, 0.3333, 0.3757], ["C", 0.6667, 0.6667, 0.3757], ["C", 0.8333, 0.0, 0.3757], ["C", 0.6667, 0.1667, 0.3757], ["C", 0.8333, 0.5, 0.3757], ["C", 0.0, 0.8333, 0.3757], ["C", 0.0, 0.3333, 0.3757], ["H", 0.1667, 0.6667, 0.3516], ["H", 0.3333, 0.0, 0.3516], ["H", 0.1667, 0.1667, 0.3516], ["H", 0.3333, 0.5, 0.3516], ["H", 0.5, 0.8333, 0.3516], ["H", 0.5, 0.3333, 0.3516], ["H", 0.6667, 0.6667, 0.3516], ["H", 0.8333, 0.0, 0.3516], ["H", 0.6667, 0.1667, 0.3516], ["H", 0.8333, 0.5, 0.3516], ["H", 0.0, 0.8333, 0.3516], ["H", 0.0, 0.3333, 0.3516], ["Si", 0.0018, 0.5023, 0.9991], ["Si", 0.1697, 0.8368, 0.9994], ["Si", 0.0025, 0.0067, 0.998], ["Si", 0.1697, 0.3377, 0.0001], ["Si", 0.3333, 0.6707, 0.0003], ["Si", 0.3321, 0.1669, 0.9984], ["Si", 0.5005, 0.5035, 0.0009], ["Si", 0.665, 0.8327, 0.0013], ["Si", 0.5016, 0.0037, 0.9998], ["Si", 0.6667, 0.3362, 0.0004], ["Si", 0.8344, 0.6701, 0.0002], ["Si", 0.8347, 0.1691, 0.0002], ["C", 0.1667, 0.6696, 0.014], ["C", 0.3351, 0.0033, 0.0137], ["C", 0.1688, 0.17, 0.0137], ["C", 0.3344, 0.5046, 0.0143], ["C", 0.4995, 0.8367, 0.0143], ["C", 0.4979, 0.3339, 0.0135], ["C", 0.6678, 0.6681, 0.0153], ["C", 0.834, 0.0011, 0.0135], ["C", 0.6671, 0.1686, 0.0144], ["C", 0.8351, 0.5029, 0.0136], ["C", 0.0026, 0.8381, 0.0127], ["C", 0.0018, 0.3359, 0.0139], ["Si", 0.1665, 0.6672, 0.0565], ["Si", 0.3337, 0.0007, 0.0563], ["Si", 0.1671, 0.1671, 0.0562], ["Si", 0.3334, 0.5008, 0.0567], ["Si", 0.4997, 0.8341, 0.0567], ["Si", 0.4991, 0.3329, 0.0563], ["Si", 0.6669, 0.6667, 0.057], ["Si", 0.8339, 0.0003, 0.0563], ["Si", 0.6665, 0.1667, 0.0566], ["Si", 0.8338, 0.5005, 0.0563], ["Si", 0.0006, 0.8345, 0.056], ["Si", 0.0003, 0.3338, 0.0564], ["C", 0.1667, 0.5, 0.0707], ["C", 0.3333, 0.8333, 0.0707], ["C", 0.1667, 1.0, 0.0707], ["C", 0.3333, 0.3333, 0.0707], ["C", 0.5, 0.6667, 0.0707], ["C", 0.5, 0.1667, 0.0707], ["C", 0.6667, 0.5, 0.0707], ["C", 0.8333, 0.8333, 0.0707], ["C", 0.6667, 1.0, 0.0707], ["C", 0.8333, 0.3333, 0.0707], ["C", 0.0, 0.6667, 0.0707], ["C", 0.0, 0.1667, 0.0707], ["Si", 0.1667, 0.5, 0.1133], ["Si", 0.3333, 0.8333, 0.1133], ["Si", 0.1667, 1.0, 0.1133], ["Si", 0.3333, 0.3333, 0.1133], ["Si", 0.5, 0.6667, 0.1133], ["Si", 0.5, 0.1667, 0.1133], ["Si", 0.6667, 0.5, 0.1133], ["Si", 0.8333, 0.8333, 0.1133], ["Si", 0.6667, 1.0, 0.1133], ["Si", 0.8333, 0.3333, 0.1133], ["Si", 0.0, 0.6667, 0.1133], ["Si", 0.0, 0.1667, 0.1133], ["C", 0.1667, 0.6667, 0.1274], ["C", 0.3333, 0.0, 0.1274], ["C", 0.1667, 0.1667, 0.1274], ["C", 0.3333, 0.5, 0.1274], ["C", 0.5, 0.8333, 0.1274], ["C", 0.5, 0.3333, 0.1274], ["C", 0.6667, 0.6667, 0.1274], ["C", 0.8333, 0.0, 0.1274], ["C", 0.6667, 0.1667, 0.1274], ["C", 0.8333, 0.5, 0.1274], ["C", 0.0, 0.8333, 0.1274], ["C", 0.0, 0.3333, 0.1274], ["Si", 0.1667, 0.6667, 0.1699], ["Si", 0.3333, 0.0, 0.1699], ["Si", 0.1667, 0.1667, 0.1699], ["Si", 0.3333, 0.5, 0.1699], ["Si", 0.5, 0.8333, 0.1699], ["Si", 0.5, 0.3333, 0.1699], ["Si", 0.6667, 0.6667, 0.1699], ["Si", 0.8333, 0.0, 0.1699], ["Si", 0.6667, 0.1667, 0.1699], ["Si", 0.8333, 0.5, 0.1699], ["Si", 0.0, 0.8333, 0.1699], ["Si", 0.0, 0.3333, 0.1699], ["C", 1.0, 0.5, 0.1839], ["C", 0.1667, 0.8333, 0.1839], ["C", 0.0, 0.0, 0.1839], ["C", 0.1667, 0.3333, 0.1839], ["C", 0.3333, 0.6667, 0.1839], ["C", 0.3333, 0.1667, 0.1839], ["C", 0.5, 0.5, 0.1839], ["C", 0.6667, 0.8333, 0.1839], ["C", 0.5, 1.0, 0.1839], ["C", 0.6667, 0.3333, 0.1839], ["C", 0.8333, 0.6667, 0.1839], ["C", 0.8333, 0.1667, 0.1839], ["Si", 1.0, 0.5, 0.2265], ["Si", 0.1667, 0.8333, 0.2265], ["Si", 0.0, 0.0, 0.2265], ["Si", 0.1667, 0.3333, 0.2265], ["Si", 0.3333, 0.6667, 0.2265], ["Si", 0.3333, 0.1667, 0.2265], ["Si", 0.5, 0.5, 0.2265], ["Si", 0.6667, 0.8333, 0.2265], ["Si", 0.5, 1.0, 0.2265], ["Si", 0.6667, 0.3333, 0.2265], ["Si", 0.8333, 0.6667, 0.2265], ["Si", 0.8333, 0.1667, 0.2265], ["C", 0.1667, 0.6667, 0.2407], ["C", 0.3333, 0.0, 0.2407], ["C", 0.1667, 0.1667, 0.2407], ["C", 0.3333, 0.5, 0.2407], ["C", 0.5, 0.8333, 0.2407], ["C", 0.5, 0.3333, 0.2407], ["C", 0.6667, 0.6667, 0.2407], ["C", 0.8333, 0.0, 0.2407], ["C", 0.6667, 0.1667, 0.2407], ["C", 0.8333, 0.5, 0.2407], ["C", 0.0, 0.8333, 0.2407], ["C", 0.0, 0.3333, 0.2407], ["H", 0.1667, 0.6667, 0.2648], ["H", 0.3333, 0.0, 0.2648], ["H", 0.1667, 0.1667, 0.2648], ["H", 0.3333, 0.5, 0.2648], ["H", 0.5, 0.8333, 0.2648], ["H", 0.5, 0.3333, 0.2648], ["H", 0.6667, 0.6667, 0.2648], ["H", 0.8333, 0.0, 0.2648], ["H", 0.6667, 0.1667, 0.2648], ["H", 0.8333, 0.5, 0.2648], ["H", 0.0, 0.8333, 0.2648], ["H", 0.0, 0.3333, 0.2648], ["O", 0.0128, 0.9244, 0.7114], ["Zr", 0.5478, 0.041, 0.872], ["Ti", 0.3, 0.7211, 0.8736], ["O", 0.6647, 0.331, 0.964], ["O", 0.6382, 0.1952, 0.8385], ["O", 0.6764, 0.8339, 0.6531], ["O", 0.3203, 0.2868, 0.9037], ["O", 0.6951, 0.714, 0.7069], ["Zr", 0.6904, 0.0882, 0.6873], ["Zr", 0.1628, 0.539, 0.9302], ["O", 0.8074, 0.0033, 0.7029], ["O", 0.0171, 0.5085, 0.9627], ["O", 0.6749, 0.3278, 0.652], ["O", 0.9084, 0.6034, 0.7116], ["Zr", 0.654, 0.3858, 0.8211], ["Zr", 0.0734, 0.9935, 0.87], ["O", 0.1188, 0.751, 0.8091], ["Zr", 0.1408, 0.4925, 0.6805], ["O", 0.4207, 0.9675, 0.7802], ["O", 0.9864, 0.3538, 0.8484], ["O", 0.6955, 0.9992, 0.796], ["Ti", 0.5505, 0.1351, 0.7662], ["O", 0.7787, 0.0931, 0.8615], ["O", 0.1646, 0.078, 0.7706], ["Ti", 0.8631, 0.8854, 0.6861], ["O", 0.1585, 0.8506, 0.7499], ["O", 0.6453, 0.8124, 0.965], ["O", 0.5017, 0.0049, 0.9618], ["O", 0.4666, 0.2229, 0.7976], ["O", 0.0152, 0.0322, 0.9618], ["Ti", 0.0679, 0.1766, 0.7857], ["O", 0.7371, 0.2768, 0.7825], ["Zr", 0.4281, 0.252, 0.6933], ["O", 0.1304, 0.6374, 0.8953], ["O", 0.1993, 0.0592, 0.8356], ["O", 0.0071, 0.3331, 0.7915], ["O", 0.1019, 0.3474, 0.91], ["Ti", 0.3021, 0.9852, 0.9352], ["O", 0.9762, 0.9803, 0.6534], ["O", 0.5541, 0.7622, 0.7516], ["O", 0.8294, 0.1733, 0.9637], ["O", 0.3634, 0.6436, 0.9069], ["Ti", 0.7888, 0.4786, 0.6808], ["Ti", 0.665, 0.6292, 0.9412], ["O", 0.332, 0.6768, 0.9631], ["Ti", 0.0661, 0.6714, 0.7341], ["O", 0.8642, 0.4956, 0.8252], ["Ti", 0.9447, 0.2622, 0.8835], ["Zr", 0.5199, 0.6859, 0.6827], ["O", 0.332, 0.5344, 0.7021], ["O", 0.974, 0.1058, 0.8191], ["O", 0.8326, 0.3143, 0.9035], ["O", 0.9897, 0.5018, 0.6533], ["Zr", 0.0597, 0.5403, 0.8136], ["O", 0.4967, 0.5241, 0.6536], ["Ti", 0.2635, 0.3911, 0.7314], ["Ti", 0.6473, 0.6645, 0.7497], ["O", 0.0133, 0.5315, 0.7625], ["Zr", 0.5058, 0.8185, 0.9326], ["O", 0.5013, 0.8678, 0.6959], ["Ti", 0.175, 0.0119, 0.7327], ["Ti", 0.7219, 0.9495, 0.76], ["O", 0.1813, 0.3469, 0.9632], ["Zr", 0.1457, 0.19, 0.932], ["O", 0.1987, 0.8454, 0.6528], ["O", 0.3346, 0.0251, 0.7031], ["O", 0.3191, 0.1502, 0.9607], ["O", 0.2392, 0.6148, 0.8403], ["O", 0.6079, 0.5024, 0.7851], ["O", 0.622, 0.4251, 0.6985], ["O", 0.5438, 0.3948, 0.8554], ["O", 0.3279, 0.6705, 0.6536], ["O", 0.9792, 0.0903, 0.8936], ["O", 0.9233, 0.127, 0.7563], ["Zr", 0.8892, 0.3036, 0.7472], ["O", 0.3473, 0.1895, 0.653], ["O", 0.2446, 0.226, 0.714], ["O", 0.0828, 0.3814, 0.7216], ["O", 0.5364, 0.8402, 0.8666], ["O", 0.644, 0.4973, 0.9137], ["O", 0.4665, 0.469, 0.7373], ["O", 0.1883, 0.8489, 0.9622], ["O", 0.6549, 0.7568, 0.9129], ["Zr", 0.2687, 0.9482, 0.8109], ["O", 0.6672, 0.0905, 0.7394], ["O", 0.507, 0.5136, 0.964], ["O", 0.806, 0.3073, 0.7042], ["O", 0.5221, 0.178, 0.9042], ["O", 0.8242, 0.6442, 0.6547], ["O", 0.8022, 0.8247, 0.7635], ["O", 0.1715, 0.9973, 0.91], ["O", 0.6597, 0.0134, 0.9121], ["O", 0.1577, 0.3546, 0.6531], ["O", 0.3751, 0.8955, 0.9099], ["Ti", 0.3338, 0.8715, 0.6818], ["O", 0.8247, 0.6741, 0.9634], ["Zr", 0.8234, 0.1902, 0.8191], ["Zr", 0.7419, 0.8977, 0.8797], ["Zr", 0.6983, 0.2034, 0.9368], ["O", 0.4717, 0.2231, 0.7421], ["O", 0.1983, 0.6949, 0.7036], ["O", 0.5034, 0.0153, 0.6538], ["O", 0.3506, 0.9171, 0.8508], ["Ti", 0.503, 0.3423, 0.8944], ["Ti", 0.4405, 0.3446, 0.7712], ["O", 0.8192, 0.1571, 0.652], ["O", 0.8765, 0.839, 0.8621], ["O", 0.261, 0.3512, 0.7738]]}, "structure_after_r2scan": {"lattice_angstrom": [[9.228, 5.328, 0.0], [-9.228, 5.328, 0.0], [0.0, 0.0, 44.461]], "sites_fractional": [["Si", 0.9947, 0.4961, 0.6165], ["Si", 0.1704, 0.8325, 0.6167], ["Si", 0.9968, 0.9949, 0.6165], ["Si", 0.164, 0.3325, 0.6158], ["Si", 0.3305, 0.6638, 0.6164], ["Si", 0.3324, 0.1674, 0.616], ["Si", 0.4994, 0.5011, 0.6163], ["Si", 0.6684, 0.8323, 0.6163], ["Si", 0.5005, 0.0027, 0.6175], ["Si", 0.663, 0.3286, 0.6158], ["Si", 0.8319, 0.6628, 0.6176], ["Si", 0.8312, 0.1631, 0.6158], ["C", 0.1639, 0.663, 0.6026], ["C", 0.3341, 0.0008, 0.6025], ["C", 0.1637, 0.1644, 0.6031], ["C", 0.332, 0.499, 0.6021], ["C", 0.4991, 0.8331, 0.6037], ["C", 0.499, 0.3338, 0.6022], ["C", 0.6681, 0.6663, 0.6024], ["C", 0.8328, 0.9978, 0.6019], ["C", 0.6652, 0.1644, 0.6019], ["C", 0.8302, 0.4972, 0.6027], ["C", 0.0005, 0.8294, 0.6034], ["C", 0.997, 0.3314, 0.6022], ["Si", 0.1659, 0.6656, 0.5599], ["Si", 0.3338, 0.0002, 0.5599], ["Si", 0.1658, 0.1661, 0.56], ["Si", 0.3331, 0.5, 0.5598], ["Si", 0.4998, 0.8334, 0.5603], ["Si", 0.4999, 0.3337, 0.5598], ["Si", 0.6673, 0.6667, 0.5599], ["Si", 0.8332, 0.9995, 0.5597], ["Si", 0.666, 0.1659, 0.5597], ["Si", 0.8327, 0.4997, 0.5599], ["Si", 1.0, 0.8322, 0.5603], ["Si", 0.9993, 0.3331, 0.5598], ["C", 0.1667, 0.5, 0.5457], ["C", 0.3333, 0.8333, 0.5457], ["C", 0.1667, 1.0, 0.5457], ["C", 0.3333, 0.3333, 0.5457], ["C", 0.5, 0.6667, 0.5457], ["C", 0.5, 0.1667, 0.5457], ["C", 0.6667, 0.5, 0.5457], ["C", 0.8333, 0.8333, 0.5457], ["C", 0.6667, 1.0, 0.5457], ["C", 0.8333, 0.3333, 0.5457], ["C", 0.0, 0.6667, 0.5457], ["C", 0.0, 0.1667, 0.5457], ["Si", 0.1667, 0.5, 0.5031], ["Si", 0.3333, 0.8333, 0.5031], ["Si", 0.1667, 1.0, 0.5031], ["Si", 0.3333, 0.3333, 0.5031], ["Si", 0.5, 0.6667, 0.5031], ["Si", 0.5, 0.1667, 0.5031], ["Si", 0.6667, 0.5, 0.5031], ["Si", 0.8333, 0.8333, 0.5031], ["Si", 0.6667, 1.0, 0.5031], ["Si", 0.8333, 0.3333, 0.5031], ["Si", 0.0, 0.6667, 0.5031], ["Si", 0.0, 0.1667, 0.5031], ["C", 0.1667, 0.6667, 0.4889], ["C", 0.3333, 0.0, 0.4889], ["C", 0.1667, 0.1667, 0.4889], ["C", 0.3333, 0.5, 0.4889], ["C", 0.5, 0.8333, 0.4889], ["C", 0.5, 0.3333, 0.4889], ["C", 0.6667, 0.6667, 0.4889], ["C", 0.8333, 0.0, 0.4889], ["C", 0.6667, 0.1667, 0.4889], ["C", 0.8333, 0.5, 0.4889], ["C", 0.0, 0.8333, 0.4889], ["C", 0.0, 0.3333, 0.4889], ["Si", 0.1667, 0.6667, 0.4465], ["Si", 0.3333, 0.0, 0.4465], ["Si", 0.1667, 0.1667, 0.4465], ["Si", 0.3333, 0.5, 0.4465], ["Si", 0.5, 0.8333, 0.4465], ["Si", 0.5, 0.3333, 0.4465], ["Si", 0.6667, 0.6667, 0.4465], ["Si", 0.8333, 0.0, 0.4465], ["Si", 0.6667, 0.1667, 0.4465], ["Si", 0.8333, 0.5, 0.4465], ["Si", 0.0, 0.8333, 0.4465], ["Si", 0.0, 0.3333, 0.4465], ["C", 1.0, 0.5, 0.4324], ["C", 0.1667, 0.8333, 0.4324], ["C", 0.0, 0.0, 0.4324], ["C", 0.1667, 0.3333, 0.4324], ["C", 0.3333, 0.6667, 0.4324], ["C", 0.3333, 0.1667, 0.4324], ["C", 0.5, 0.5, 0.4324], ["C", 0.6667, 0.8333, 0.4324], ["C", 0.5, 1.0, 0.4324], ["C", 0.6667, 0.3333, 0.4324], ["C", 0.8333, 0.6667, 0.4324], ["C", 0.8333, 0.1667, 0.4324], ["Si", 1.0, 0.5, 0.3898], ["Si", 0.1667, 0.8333, 0.3898], ["Si", 0.0, 0.0, 0.3898], ["Si", 0.1667, 0.3333, 0.3898], ["Si", 0.3333, 0.6667, 0.3898], ["Si", 0.3333, 0.1667, 0.3898], ["Si", 0.5, 0.5, 0.3898], ["Si", 0.6667, 0.8333, 0.3898], ["Si", 0.5, 1.0, 0.3898], ["Si", 0.6667, 0.3333, 0.3898], ["Si", 0.8333, 0.6667, 0.3898], ["Si", 0.8333, 0.1667, 0.3898], ["C", 0.1667, 0.6667, 0.3757], ["C", 0.3333, 0.0, 0.3757], ["C", 0.1667, 0.1667, 0.3757], ["C", 0.3333, 0.5, 0.3757], ["C", 0.5, 0.8333, 0.3757], ["C", 0.5, 0.3333, 0.3757], ["C", 0.6667, 0.6667, 0.3757], ["C", 0.8333, 0.0, 0.3757], ["C", 0.6667, 0.1667, 0.3757], ["C", 0.8333, 0.5, 0.3757], ["C", 0.0, 0.8333, 0.3757], ["C", 0.0, 0.3333, 0.3757], ["H", 0.1667, 0.6667, 0.3516], ["H", 0.3333, 0.0, 0.3516], ["H", 0.1667, 0.1667, 0.3516], ["H", 0.3333, 0.5, 0.3516], ["H", 0.5, 0.8333, 0.3516], ["H", 0.5, 0.3333, 0.3516], ["H", 0.6667, 0.6667, 0.3516], ["H", 0.8333, 0.0, 0.3516], ["H", 0.6667, 0.1667, 0.3516], ["H", 0.8333, 0.5, 0.3516], ["H", 0.0, 0.8333, 0.3516], ["H", 0.0, 0.3333, 0.3516], ["Si", 0.003, 0.5007, 0.9993], ["Si", 0.1693, 0.8344, 0.9994], ["Si", 0.0003, 0.0035, 0.999], ["Si", 0.1702, 0.3348, 0.0003], ["Si", 0.3345, 0.6696, 0.0006], ["Si", 0.3311, 0.1649, 0.9978], ["Si", 0.5013, 0.5034, 0.0009], ["Si", 0.6656, 0.8347, 0.0014], ["Si", 0.5, 0.0023, 0.9997], ["Si", 0.6673, 0.3352, 0.0002], ["Si", 0.8334, 0.6662, 0.0], ["Si", 0.8343, 0.1685, 0.0004], ["C", 0.1673, 0.6682, 0.014], ["C", 0.3339, 0.002, 0.0135], ["C", 0.1683, 0.1675, 0.0138], ["C", 0.3347, 0.5029, 0.0142], ["C", 0.4991, 0.8361, 0.0145], ["C", 0.498, 0.333, 0.013], ["C", 0.6683, 0.6682, 0.0148], ["C", 0.8342, 0.0014, 0.014], ["C", 0.6665, 0.1677, 0.0142], ["C", 0.8356, 0.5008, 0.0137], ["C", 0.0012, 0.8351, 0.0124], ["C", 0.0024, 0.3342, 0.0139], ["Si", 0.1666, 0.667, 0.0564], ["Si", 0.3335, 0.0006, 0.0562], ["Si", 0.1672, 0.1667, 0.0563], ["Si", 0.3335, 0.5005, 0.0567], ["Si", 0.4994, 0.834, 0.0567], ["Si", 0.4989, 0.3325, 0.0561], ["Si", 0.6671, 0.6668, 0.0568], ["Si", 0.8338, 0.0004, 0.0565], ["Si", 0.6663, 0.1665, 0.0566], ["Si", 0.8339, 0.5, 0.0563], ["Si", 0.0002, 0.8337, 0.0559], ["Si", 0.0004, 0.3334, 0.0564], ["C", 0.1667, 0.5, 0.0707], ["C", 0.3333, 0.8333, 0.0707], ["C", 0.1667, 1.0, 0.0707], ["C", 0.3333, 0.3333, 0.0707], ["C", 0.5, 0.6667, 0.0707], ["C", 0.5, 0.1667, 0.0707], ["C", 0.6667, 0.5, 0.0707], ["C", 0.8333, 0.8333, 0.0707], ["C", 0.6667, 1.0, 0.0707], ["C", 0.8333, 0.3333, 0.0707], ["C", 0.0, 0.6667, 0.0707], ["C", 0.0, 0.1667, 0.0707], ["Si", 0.1667, 0.5, 0.1133], ["Si", 0.3333, 0.8333, 0.1133], ["Si", 0.1667, 1.0, 0.1133], ["Si", 0.3333, 0.3333, 0.1133], ["Si", 0.5, 0.6667, 0.1133], ["Si", 0.5, 0.1667, 0.1133], ["Si", 0.6667, 0.5, 0.1133], ["Si", 0.8333, 0.8333, 0.1133], ["Si", 0.6667, 1.0, 0.1133], ["Si", 0.8333, 0.3333, 0.1133], ["Si", 0.0, 0.6667, 0.1133], ["Si", 0.0, 0.1667, 0.1133], ["C", 0.1667, 0.6667, 0.1274], ["C", 0.3333, 0.0, 0.1274], ["C", 0.1667, 0.1667, 0.1274], ["C", 0.3333, 0.5, 0.1274], ["C", 0.5, 0.8333, 0.1274], ["C", 0.5, 0.3333, 0.1274], ["C", 0.6667, 0.6667, 0.1274], ["C", 0.8333, 0.0, 0.1274], ["C", 0.6667, 0.1667, 0.1274], ["C", 0.8333, 0.5, 0.1274], ["C", 0.0, 0.8333, 0.1274], ["C", 0.0, 0.3333, 0.1274], ["Si", 0.1667, 0.6667, 0.1699], ["Si", 0.3333, 0.0, 0.1699], ["Si", 0.1667, 0.1667, 0.1699], ["Si", 0.3333, 0.5, 0.1699], ["Si", 0.5, 0.8333, 0.1699], ["Si", 0.5, 0.3333, 0.1699], ["Si", 0.6667, 0.6667, 0.1699], ["Si", 0.8333, 0.0, 0.1699], ["Si", 0.6667, 0.1667, 0.1699], ["Si", 0.8333, 0.5, 0.1699], ["Si", 0.0, 0.8333, 0.1699], ["Si", 0.0, 0.3333, 0.1699], ["C", 1.0, 0.5, 0.1839], ["C", 0.1667, 0.8333, 0.1839], ["C", 0.0, 0.0, 0.1839], ["C", 0.1667, 0.3333, 0.1839], ["C", 0.3333, 0.6667, 0.1839], ["C", 0.3333, 0.1667, 0.1839], ["C", 0.5, 0.5, 0.1839], ["C", 0.6667, 0.8333, 0.1839], ["C", 0.5, 1.0, 0.1839], ["C", 0.6667, 0.3333, 0.1839], ["C", 0.8333, 0.6667, 0.1839], ["C", 0.8333, 0.1667, 0.1839], ["Si", 1.0, 0.5, 0.2265], ["Si", 0.1667, 0.8333, 0.2265], ["Si", 0.0, 0.0, 0.2265], ["Si", 0.1667, 0.3333, 0.2265], ["Si", 0.3333, 0.6667, 0.2265], ["Si", 0.3333, 0.1667, 0.2265], ["Si", 0.5, 0.5, 0.2265], ["Si", 0.6667, 0.8333, 0.2265], ["Si", 0.5, 1.0, 0.2265], ["Si", 0.6667, 0.3333, 0.2265], ["Si", 0.8333, 0.6667, 0.2265], ["Si", 0.8333, 0.1667, 0.2265], ["C", 0.1667, 0.6667, 0.2407], ["C", 0.3333, 0.0, 0.2407], ["C", 0.1667, 0.1667, 0.2407], ["C", 0.3333, 0.5, 0.2407], ["C", 0.5, 0.8333, 0.2407], ["C", 0.5, 0.3333, 0.2407], ["C", 0.6667, 0.6667, 0.2407], ["C", 0.8333, 0.0, 0.2407], ["C", 0.6667, 0.1667, 0.2407], ["C", 0.8333, 0.5, 0.2407], ["C", 0.0, 0.8333, 0.2407], ["C", 0.0, 0.3333, 0.2407], ["H", 0.1667, 0.6667, 0.2648], ["H", 0.3333, 0.0, 0.2648], ["H", 0.1667, 0.1667, 0.2648], ["H", 0.3333, 0.5, 0.2648], ["H", 0.5, 0.8333, 0.2648], ["H", 0.5, 0.3333, 0.2648], ["H", 0.6667, 0.6667, 0.2648], ["H", 0.8333, 0.0, 0.2648], ["H", 0.6667, 0.1667, 0.2648], ["H", 0.8333, 0.5, 0.2648], ["H", 0.0, 0.8333, 0.2648], ["H", 0.0, 0.3333, 0.2648], ["O", 0.027, 0.9005, 0.7099], ["Zr", 0.5518, 0.0037, 0.8738], ["Ti", 0.3141, 0.6746, 0.8747], ["O", 0.6663, 0.3326, 0.9635], ["O", 0.628, 0.1552, 0.8378], ["O", 0.6736, 0.8293, 0.6536], ["O", 0.2837, 0.2345, 0.8909], ["O", 0.7013, 0.696, 0.7064], ["Zr", 0.6994, 0.0551, 0.6876], ["Zr", 0.1687, 0.5181, 0.9328], ["O", 0.8268, 0.9832, 0.7021], ["O", 0.0208, 0.5027, 0.9628], ["O", 0.6581, 0.3206, 0.6528], ["O", 0.9072, 0.5844, 0.7124], ["Zr", 0.6541, 0.3498, 0.8176], ["Zr", 0.1114, 0.0315, 0.8651], ["O", 0.1276, 0.6981, 0.8097], ["Zr", 0.1354, 0.4705, 0.6807], ["O", 0.4406, 0.9361, 0.7805], ["O", 0.9959, 0.3148, 0.8508], ["O", 0.7446, 0.9803, 0.8002], ["Ti", 0.5611, 0.1019, 0.7635], ["O", 0.7791, 0.0615, 0.8623], ["O", 0.1927, 0.0722, 0.7684], ["Ti", 0.8764, 0.8623, 0.6847], ["O", 0.1608, 0.8265, 0.7521], ["O", 0.6497, 0.8289, 0.9655], ["O", 0.4983, 0.0078, 0.9617], ["O", 0.4742, 0.1945, 0.794], ["O", 0.0095, 0.0236, 0.9624], ["Ti", 0.0947, 0.1628, 0.7864], ["O", 0.7382, 0.2385, 0.7813], ["Zr", 0.4593, 0.216, 0.6881], ["O", 0.142, 0.6035, 0.8944], ["O", 0.248, 0.0159, 0.8394], ["O", 0.0114, 0.2963, 0.7925], ["O", 0.0985, 0.3242, 0.9121], ["Ti", 0.3038, 0.9654, 0.9335], ["O", 0.9809, 0.9729, 0.6529], ["O", 0.5745, 0.7425, 0.7549], ["O", 0.8271, 0.174, 0.9638], ["O", 0.369, 0.6021, 0.9093], ["Ti", 0.7908, 0.4814, 0.6803], ["Ti", 0.663, 0.578, 0.9391], ["O", 0.3363, 0.6716, 0.9632], ["Ti", 0.065, 0.6469, 0.7358], ["O", 0.8645, 0.4203, 0.8239], ["Ti", 0.9393, 0.234, 0.8873], ["Zr", 0.5251, 0.6672, 0.6831], ["O", 0.3315, 0.5171, 0.7009], ["O", 0.0619, 0.1122, 0.8247], ["O", 0.8191, 0.2886, 0.9025], ["O", 0.9842, 0.4908, 0.6542], ["Zr", 0.077, 0.4944, 0.8165], ["O", 0.5019, 0.5174, 0.6527], ["Ti", 0.2749, 0.3644, 0.7275], ["Ti", 0.6581, 0.6386, 0.7493], ["O", 0.0175, 0.4941, 0.7601], ["Zr", 0.514, 0.7938, 0.9316], ["O", 0.5026, 0.846, 0.6962], ["Ti", 0.1883, 0.9885, 0.7316], ["Ti", 0.7514, 0.9236, 0.7635], ["O", 0.1848, 0.3389, 0.9633], ["Zr", 0.1451, 0.1671, 0.9333], ["O", 0.1986, 0.834, 0.653], ["O", 0.3385, 0.9924, 0.7041], ["O", 0.3147, 0.1471, 0.9598], ["O", 0.2555, 0.5609, 0.8418], ["O", 0.6181, 0.4681, 0.7819], ["O", 0.6267, 0.4135, 0.6997], ["O", 0.5458, 0.3676, 0.851], ["O", 0.3251, 0.662, 0.6542], ["O", 0.9714, 0.0687, 0.8987], ["O", 0.9448, 0.0974, 0.7566], ["Zr", 0.8986, 0.2671, 0.7468], ["O", 0.3411, 0.1756, 0.6525], ["O", 0.2802, 0.208, 0.7123], ["O", 0.0859, 0.3431, 0.7193], ["O", 0.5507, 0.8064, 0.8754], ["O", 0.6058, 0.4362, 0.911], ["O", 0.4753, 0.4576, 0.7367], ["O", 0.1881, 0.842, 0.9623], ["O", 0.677, 0.7284, 0.9161], ["Zr", 0.2873, 0.8937, 0.8122], ["O", 0.6831, 0.0495, 0.7411], ["O", 0.5091, 0.5134, 0.9637], ["O", 0.7977, 0.2678, 0.7063], ["O", 0.5029, 0.1411, 0.9022], ["O", 0.8286, 0.6515, 0.6554], ["O", 0.8224, 0.7924, 0.7637], ["O", 0.1752, 0.9831, 0.9102], ["O", 0.6641, 0.9991, 0.9144], ["O", 0.1585, 0.3448, 0.6523], ["O", 0.3748, 0.8635, 0.9103], ["Ti", 0.3306, 0.8398, 0.681], ["O", 0.8215, 0.6533, 0.9631], ["Zr", 0.8218, 0.1754, 0.8224], ["Zr", 0.7726, 0.8826, 0.8845], ["Zr", 0.6872, 0.1896, 0.9376], ["O", 0.4976, 0.2025, 0.7387], ["O", 0.194, 0.6722, 0.7046], ["O", 0.5041, 0.011, 0.6554], ["O", 0.3742, 0.8575, 0.8491], ["Ti", 0.4764, 0.2948, 0.8877], ["Ti", 0.4482, 0.311, 0.7664], ["O", 0.8205, 0.1518, 0.6522], ["O", 0.9149, 0.8551, 0.8623], ["O", 0.2706, 0.3321, 0.7707]]}, "definitions": "The barrier for holes is the channel's valence edge less the insulator's, and that for electrons is the insulator's conduction edge less the channel's. By our own rule, the glass's valence edge passes over one filled level for every 20 anions, which in oxides usually puts it 0.2 to 0.7 eV under the highest, and with nitrogen can put it further. Its conduction edge passes over up to as many empty levels that are spread over fewer than ten atoms.", "notes_on_the_results": {"known_limit": "Against 12 measured cases on GaN and SiC, ten of this method's conduction edges were within about 0.8 eV, as often high as low. MgO's was about 3 eV too low, and that of an oxide of Al and Ti 1.5 eV too high. So a change in the barrier for electrons between insulators was no better than predicting none. "}, "run_times": ["r²SCAN and HSE06 on the channel's crystal (8 atoms): 8 s on 16 vCPUs (Intel Xeon).", "melt, quench and vibrations of the glass with PET-MAD, 6 runs (102 atoms): 2,194 to 2,391 s each on 4 vCPUs (AMD EPYC).", "r²SCAN relaxation of the glass in the DFT code, 6 runs (102 atoms): 197 to 499 s each on 16 vCPUs (AMD EPYC, Intel Xeon).", "levels of the glass in the DFT code, once with HSE06 and twice with dielectric-dependent PBE0, 6 runs (102 atoms): 235 to 351 s each on 16 vCPUs (AMD EPYC, Intel Xeon).", "melt and quench of the insulator on the channel with PET-MAD, 10 runs (276 atoms): 618 to 2,165 s each on 16 vCPUs (AMD EPYC, Intel Xeon).", "r²SCAN relaxation of the stack in the DFT code, 10 runs (372 atoms): 172 to 647 s each on 16 vCPUs (AMD EPYC, Intel Xeon)."]}